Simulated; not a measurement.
{"step": "CCC* → C2* + C*", "face": "Ru(10-15)", "about": "Part of a network of reactions for the thermal atomic layer deposition of Ru on itself. The slab was cut from the crystal at rev-vdW-DF2's lattice (a = 2.711, c = 4.276 Å), and is 7.2 Å thick, with its lowest 50% of atoms held. It has narrow (0001) terraces, between steps of both close-packed sorts. In rev-vdW-DF2's tests of this slab with Cl, CO and an adatom, a finer k-mesh than the energies' moved an energy of adsorption by up to 0.01 eV (0.6%), a wider cell (where the site was the same) by 0.01 eV (0.6%), and more held layers by 0.13 eV (7.0%), where the percentages are of those energies' mean size.", "method": "Plane-wave PAW DFT in our DFT code. rev-vdW-DF2 made the structures and vibrations, from starts that learned potentials proposed, and r²SCAN+rVV10, optB88-vdW and RPBE are single points on those structures. optB88-vdW is close kin to rev-vdW-DF2, so their agreement shows little, and RPBE has no dispersion, so it binds large fragments too weakly. A star marks what is adsorbed. Each fragment is alone in its cell on a clean face, where a film that grows is crowded and rough. Energies are electronic, with no zero-point energy unless they say so. The slab is Ru80, with its lowest 40 atoms held, in a cell of 1.35 nm² by 20 Å, with a dipole correction. Its k-mesh is 2×2 shifted for structures and 3×3 for energies, which are extrapolated from a Gaussian smearing of 0.2 eV. Each energy had a search for lower electronic states. rev-vdW-DF2's also tested for a magnet, and the other methods have spin only where it found one. Wavenumbers are with the slab held still, so by the reduced mass the stretch of a bond to one of its atoms is too low, by up to about half where that atom is much the lighter. Reactants and products are each at their lowest found, and apart, from runs that aren't among those timed here. Atoms count as bonded within 1.22 times the sum of their covalent radii plus 0.1 Å, and hollows of different stacking aren't told apart.", "search": "The learned potential PET-MAD began 18 scans and 40 guesses with the bonds half made, and refined the lowest, which it also tried at 24 other places. Another learned potential climbed from 32 copies of the lowest tops. DFT tried 2 of the lowest paths, and a lower one may exist. Moves between sites and conformers are taken to be faster than the step. One calculator jumped between all these structures, which is the likely cause of any warning on its trajectory's energy.", "known_errors": ["Against 15 barriers of small molecules on Ru, Rh, Ir and NiAl, derived from measurements (three are those of functionals that match molecular beams, one of them RPBE), the mean absolute error was 0.41 eV (46% of the mean size) in rev-vdW-DF2, 0.50 (55%) in r²SCAN+rVV10, 0.35 (39%) in optB88-vdW and 0.16 (18%) in RPBE. On average rev-vdW-DF2 put the 7 from the gas 0.56 eV (77%) too low, the 5 splittings on the surface 0.29 eV (31%) too low and the 3 recombinations 0.28 eV (22%) too high. In rev-vdW-DF2, 29 differences between them of over 0.2 eV (0.87 on average) were 58% off, and 86% had the right sign. So rev-vdW-DF2 missed our pass mark (0.2 eV and 25%, with differences under 50% off and 85% right in sign). RPBE met it. Trends between faces are barely tested. No measured case had a halogen, a precursor or a large ligand, or was on Mo or a silicide.", "No measured case had B, Si, P, a bare cluster or a C–C scission, and the error in an energy of formation grows with each atom.", "A random 162 steps were searched again on PET-MAD alone, about three times as hard and from another seed. In rev-vdW-DF2 its top was over 0.1 eV lower (about 14% of a typical barrier) in 24, and that much higher in 11. Only 10 of the lower ones were converged saddles that lead to the products, and those were at most 0.5 eV lower.", "As a test of the program alone, VASP made r²SCAN+rVV10 single points on the same structures for 1099 steps of smaller fragments without spin. Its barriers differed from our DFT code's by a mean 0.004 eV (0.6% of their mean size), and by at most 0.03."], "outcome": "The top is a saddle that was converged on DFT's forces, with a negative curvature along its mode. DFT relaxations from its two sides gave the structures before and after it. Those could stop at 0.05 eV/Å, so either may be a shelf and no true minimum.", "top_above_the_reactants_eV": {"rev-vdW-DF2": 0.94, "r²SCAN+rVV10": 0.9, "optB88-vdW": 1.04, "RPBE": 1.0, "range": "0.14 eV, 14% of their mean size (0.14 eV without RPBE)"}, "reaction_energy_eV": {"rev-vdW-DF2": -0.92, "r²SCAN+rVV10": -1.08, "optB88-vdW": -0.82, "RPBE": -0.85, "range": "0.26 eV, 28% of their mean size (0.26 eV without RPBE)", "signs": "agree"}, "rates": {"about": "By transition-state theory, at kT/h over the highest in free energy of the top and the two sides, with no tunnelling, diffusion or count of equivalent paths. Where two fragments meet, a constant is per site, and is to be multiplied by both coverages. The adsorbate's atoms vibrate harmonically on a rigid slab, with imaginary modes and those under 50 cm⁻¹ raised to that, which understates the entropy of what is loosely bound.", "°C": [200, 300, 400], "forward": {"rev-vdW-DF2_zero_point_change_to_the_top_eV": -0.07, "rev-vdW-DF2_prefactor_over_the_top_at_300_°C_per_s": "6.2e+12", "log10_rate_constant_per_s": {"rev-vdW-DF2": [3.4, 5.1, 6.3], "r²SCAN+rVV10": [3.9, 5.5, 6.6], "optB88-vdW": [2.4, 4.2, 5.5], "RPBE": [2.8, 4.6, 5.8], "range": [1.5, 1.3, 1.1], "range_without_RPBE": [1.5, 1.3, 1.1]}}, "backward": {"rev-vdW-DF2_zero_point_change_to_the_top_eV": -0.02, "rev-vdW-DF2_prefactor_over_the_top_at_300_°C_per_s": "5.7e+12", "log10_rate_constant_per_s": {"rev-vdW-DF2": [-6.8, -3.4, -1.0], "r²SCAN+rVV10": [-8.1, -4.5, -1.9], "optB88-vdW": [-6.8, -3.4, -1.0], "RPBE": [-6.7, -3.3, -0.9], "range": [1.4, 1.2, 1.0], "range_without_RPBE": [1.3, 1.1, 0.9]}}}, "in_rev-vdW-DF2": {"apart": {"CCC*": "C to 3 Ru (×2); C to 2 Ru", "C*": "C to 5 Ru", "C2*": "C to 3 Ru; C to 4 Ru"}, "along_the_path": {"before": {"eV_against_the_top_on_the_structures_mesh": -0.74, "parting_C1–C2_Å": 1.41, "bonded": "C to 4 Ru; C to 2 Ru; C to 3 Ru"}, "top": {"eV_against_the_top_on_the_structures_mesh": 0.0, "parting_C1–C2_Å": 1.91, "bonded": "C to 4 Ru; C to 2 Ru; C to 3 Ru"}, "after": {"eV_against_the_top_on_the_structures_mesh": -1.63, "parting_C1–C2_Å": 3.03, "bonded": "C to 5 Ru; C to 3 Ru (×2)"}}, "at_the_top": {"bonds_to_the_slab_Å": {"C1–Ru(s)": [2.03, 2.11, 2.13, 2.17], "C2–Ru(s)": [1.95, 2.17], "C3–Ru(s)": [2.0, 2.11, 2.15]}, "own_bonds_Å": {"C1–C2": 1.91, "C2–C3": 1.38}, "bader_charge_e": -1.36, "bader_charges_e": {"C1": -0.59, "C2": -0.31, "C3": -0.46}, "work_function_eV": {"clean": 4.87, "with_it": 4.99}, "d_band_centre_of_the_bonded_atoms_when_clean_eV": -1.46, "largest_move_of_a_slab_atom_Å": 0.14, "wavenumbers_cm-1": "514i 313 345 381 407 423 473 571 1208", "structure_Å": "C1 0.00 0.00 0.01; C2 -0.34 1.81 0.52; C3 -1.43 2.53 0.07; Ru(s) -0.83 1.20 -1.51; Ru(s) -0.60 -1.44 -1.43; Ru(s) 1.50 1.56 -0.09; Ru(s) 1.65 -1.17 -0.10; Ru(s) -1.15 3.97 -1.45; Ru(s) -3.28 2.35 -0.64"}}, "run_times": ["a search for a fragment's poses with the learned potential PET-MAD (83 atoms): 281 s on 16 vCPUs (AMD EPYC).", "a search for a step's saddles with the learned potential PET-MAD (83 atoms): 554 s on 16 vCPUs (AMD EPYC).", "rev-vdW-DF2 search for a saddle and its ends in our DFT code, with the learned potential PET-MAD choosing the steps (83 atoms): 540 s on 16 vCPUs (AMD EPYC).", "rev-vdW-DF2 relaxation of a slab in our DFT code (80 atoms): 45 s on 16 vCPUs (AMD EPYC).", "rev-vdW-DF2 single point on a slab in our DFT code, with a search for lower electronic states, 3 runs (80 to 83 atoms): 34 to 378 s each on 16 vCPUs (AMD EPYC).", "r²SCAN+rVV10 single point on a slab in our DFT code, with a search for lower electronic states, 2 runs (80 to 83 atoms): 133 to 180 s each on 16 vCPUs (AMD EPYC).", "optB88-vdW single point on a slab in our DFT code, with a search for lower electronic states, 2 runs (80 to 83 atoms): 45 to 110 s each on 16 vCPUs (AMD EPYC).", "RPBE single point on a slab in our DFT code, with a search for lower electronic states, 2 runs (80 to 83 atoms): 31 to 36 s each on 16 vCPUs (AMD EPYC).", "searches for saddles and their ends with a learned potential, and not DFT (83 atoms): 12 s on one shared H100.", "rev-vdW-DF2 force constants of an adsorbate by finite differences in our DFT code (83 atoms): 1,068 s on 16 vCPUs (Intel Xeon)."]}